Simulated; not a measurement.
{"formula": "Ti2NbSi", "space_group": "Cmcm", "property": "plasma frequency and Fermi velocity", "method": {"name": "r²SCAN", "program": "The DFT code and BoltzTraP2 26.3.1", "known_error": "In our tests on 28 metals, its plasma frequencies missed the measured ones by 13% in the median and were mostly too high, most of all in the magnets Fe and FeSn, at 1.7 and 2.6 times the measured."}, "notes": ["BoltzTraP2 interpolated the bands from 276 irreducible k-points. The sums over the Fermi surface are at 300 K, without spin–orbit coupling. The plasma frequency is Drude's, unscreened. All electrons are taken to have one mean free path λ, which isn't calculated. Correlations that make electrons heavier are left out."], "values": {"plasma_frequency_eV": 3.05, "rms_fermi_velocity_1e5_m_per_s": 2.96, "resistivity_times_mean_free_path_1e-16_ohm_m2": 16.6, "lowest_plasma_frequency_eV": 2.45, "highest_plasma_frequency_eV": 3.46, "resistivity_times_mean_free_path_along_best_axis_1e-16_ohm_m2": 13.1, "resistivity_times_mean_free_path_along_worst_axis_1e-16_ohm_m2": 23.8}, "structure": {"cell": {"a": 3.443, "b": 9.725, "c": 7.793}, "sites": [["Ti", "8f", 0, 0.1356, 0.0404], ["Nb", "4c", 0, 0.4427, 0.25], ["Si", "4c", 0, 0.7327, 0.25]], "relaxed_in": "r²SCAN", "starting_structure": "a calculated one from the Alexandria database"}, "ground_state": {"method": "r²SCAN", "program": "dft", "energy_above_hull_meV_per_atom": 26, "magnetic_order": "none"}, "notes_on_the_results": {"notes": ["The plasma frequency is 3.46 eV along a, 3.14 along c and 2.45 along b, with a root mean square of 3.05. On their own k-mesh, these sums have 0.66 states per eV and atom at the Fermi level.", "The resistivity times λ is 13.1 × 10⁻¹⁶ Ω m² along a, 16.1 along c and 23.8 along b, with a harmonic mean of 16.6."]}, "run_times": {"this_property": ["r²SCAN single point with band energies (8 atoms, 400 k-points, bands at 120 k-points): 18 s on 4 vCPUs (AMD EPYC).", "r²SCAN single point with band energies, 2 runs (8 atoms, 400 k-points): 11 s (bands at 320 k-points) and 15 s (bands at 276 k-points) on 16 vCPUs (AMD EPYC).", "BoltzTraP2, band interpolation and Boltzmann transport, 2 runs (8 atoms, 8 bands): 3 s (120 irreducible k-points) and 4 s (276 irreducible k-points) on 4 vCPUs (Intel Xeon).", "Together these used 8.6 vCPU-minutes."]}}